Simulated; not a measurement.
{"formula": "C6H15ClN2S", "space_group": "P-1", "property": "electric field gradients and quadrupole couplings", "method": {"name": "r²SCAN+rVV10", "program": "dft", "known_error": "In our tests on 74 crystals, 83 quadrupole couplings of various elements lay typically 10% from the measured ones, and within 25% four times in five, though small ones can be far off."}, "notes": ["The gradients are for atoms at rest. Vzz is the tensor's principal value of largest size. A coupling is the size of eQVzz/h, for the isotope's tabulated quadrupole moment Q (Stone, IAEA, INDC(NDS)-0833, 2021). A site's number counts its element's sites in the structure's order.", "Our tests had no ²H, and no ¹⁴N in a molecule. Where water or a CH₃, NH₃ or NH₄ group turns, a measured coupling is an average, and can be far smaller.", "The remaining notes are on the crystal's structure and ground state.", "In a crystal of molecules, the gap in r²SCAN+rVV10 was typically 35 to 45% narrower than by G₀W₀ in our tests."], "caution": "Some of these results are doubtful; see the notes after them.", "structure": {"cell": {"a": 5.93, "b": 7.454, "c": 10.591, "alpha": 80.59, "beta": 79.86, "gamma": 88.17}, "sites": [["C", "2i", 0.0992, 0.0983, 0.3098], ["C", "2i", 0.1109, 0.264, 0.6155], ["C", "2i", 0.2073, 0.6136, 0.2434], ["C", "2i", 0.2271, 0.9291, 0.2763], ["C", "2i", 0.2431, 0.7534, 0.7624], ["C", "2i", 0.3468, 0.6874, 0.8805], ["H", "2i", 0.0147, 0.9264, 0.5965], ["H", "2i", 0.0169, 0.184, 0.8109], ["H", "2i", 0.0334, 0.1672, 0.1172], ["H", "2i", 0.0293, 0.2978, 0.53], ["H", "2i", 0.0957, 0.5182, 0.2166], ["H", "2i", 0.2081, 0.3794, 0.6282], ["H", "2i", 0.2273, 0.1966, 0.3183], ["H", "2i", 0.2245, 0.1473, 0.6069], ["H", "2i", 0.2726, 0.5543, 0.3311], ["H", "2i", 0.2884, 0.7702, 0.956], ["H", "2i", 0.2961, 0.5454, 0.9167], ["H", "2i", 0.3279, 0.8785, 0.3517], ["H", "2i", 0.3513, 0.6523, 0.1653], ["H", "2i", 0.3419, 0.9554, 0.1826], ["H", "2i", 0.5329, 0.691, 0.8581], ["N", "2i", 0.0382, 0.8292, 0.7869], ["N", "2i", 0.0711, 0.7789, 0.2683], ["S", "2i", 0.3752, 0.7268, 0.6123], ["Cl", "2i", 0.241, 0.1824, 0.9306]], "relaxed_in": "r²SCAN+rVV10", "starting_structure": "a measured one from the Crystallography Open Database"}, "values": {"sites": {"C1": {"Vzz_1e21_V_per_m2": 2.91, "asymmetry": 0.41}, "C2": {"Vzz_1e21_V_per_m2": 3.81, "asymmetry": 0.11}, "C3": {"Vzz_1e21_V_per_m2": 3.93, "asymmetry": 0.11}, "C4": {"Vzz_1e21_V_per_m2": 3.83, "asymmetry": 0.28}, "C5": {"Vzz_1e21_V_per_m2": 3.92, "asymmetry": 0.49}, "C6": {"Vzz_1e21_V_per_m2": 1.27, "asymmetry": 0.19}, "H1": {"Vzz_1e21_V_per_m2": 2.68, "asymmetry": 0.04, "isotope": "2H", "quadrupole_coupling_size_MHz": 0.185, "highest_NQR_line_MHz": 0.141}, "H2": {"Vzz_1e21_V_per_m2": 2.0, "asymmetry": 0.01, "isotope": "2H", "quadrupole_coupling_size_MHz": 0.138, "highest_NQR_line_MHz": 0.104}, "H3": {"Vzz_1e21_V_per_m2": 2.68, "asymmetry": 0.22, "isotope": "2H", "quadrupole_coupling_size_MHz": 0.185, "highest_NQR_line_MHz": 0.149}, "H4": {"Vzz_1e21_V_per_m2": 2.68, "asymmetry": 0.07, "isotope": "2H", "quadrupole_coupling_size_MHz": 0.186, "highest_NQR_line_MHz": 0.142}, "H5": {"Vzz_1e21_V_per_m2": 2.75, "asymmetry": 0.09, "isotope": "2H", "quadrupole_coupling_size_MHz": 0.19, "highest_NQR_line_MHz": 0.147}, "H6": {"Vzz_1e21_V_per_m2": 2.65, "asymmetry": 0.09, "isotope": "2H", "quadrupole_coupling_size_MHz": 0.183, "highest_NQR_line_MHz": 0.141}, "H7": {"Vzz_1e21_V_per_m2": 2.52, "asymmetry": 0.05, "isotope": "2H", "quadrupole_coupling_size_MHz": 0.174, "highest_NQR_line_MHz": 0.133}, "H8": {"Vzz_1e21_V_per_m2": 2.73, "asymmetry": 0.07, "isotope": "2H", "quadrupole_coupling_size_MHz": 0.188, "highest_NQR_line_MHz": 0.145}, "H9": {"Vzz_1e21_V_per_m2": 2.69, "asymmetry": 0.07, "isotope": "2H", "quadrupole_coupling_size_MHz": 0.186, "highest_NQR_line_MHz": 0.143}, "H10": {"Vzz_1e21_V_per_m2": 2.75, "asymmetry": 0.06, "isotope": "2H", "quadrupole_coupling_size_MHz": 0.19, "highest_NQR_line_MHz": 0.146}, "H11": {"Vzz_1e21_V_per_m2": 2.61, "asymmetry": 0.03, "isotope": "2H", "quadrupole_coupling_size_MHz": 0.18, "highest_NQR_line_MHz": 0.137}, "H12": {"Vzz_1e21_V_per_m2": 2.63, "asymmetry": 0.08, "isotope": "2H", "quadrupole_coupling_size_MHz": 0.182, "highest_NQR_line_MHz": 0.14}, "H13": {"Vzz_1e21_V_per_m2": 2.63, "asymmetry": 0.09, "isotope": "2H", "quadrupole_coupling_size_MHz": 0.182, "highest_NQR_line_MHz": 0.141}, "H14": {"Vzz_1e21_V_per_m2": 2.54, "asymmetry": 0.1, "isotope": "2H", "quadrupole_coupling_size_MHz": 0.176, "highest_NQR_line_MHz": 0.136}, "H15": {"Vzz_1e21_V_per_m2": 2.89, "asymmetry": 0.03, "isotope": "2H", "quadrupole_coupling_size_MHz": 0.199, "highest_NQR_line_MHz": 0.151}, "N1": {"Vzz_1e21_V_per_m2": -5.56, "asymmetry": 0.52, "isotope": "14N", "quadrupole_coupling_size_MHz": 2.75, "highest_NQR_line_MHz": 2.42}, "N2": {"Vzz_1e21_V_per_m2": -3.21, "asymmetry": 0.08, "isotope": "14N", "quadrupole_coupling_size_MHz": 1.59, "highest_NQR_line_MHz": 1.22}, "S": {"Vzz_1e21_V_per_m2": -18.4, "asymmetry": 0.98, "isotope": "33S", "quadrupole_coupling_size_MHz": 30.9, "highest_NQR_line_MHz": 17.8}, "Cl": {"Vzz_1e21_V_per_m2": 2.58, "asymmetry": 0.86, "Vzz_axis": "towards a neighbouring H", "isotope": "35Cl", "quadrupole_coupling_size_MHz": 5.09, "highest_NQR_line_MHz": 2.84}}}, "ground_state": {"method": "r²SCAN+rVV10", "program": "dft", "energy_above_hull_meV_per_atom": 117, "magnetic_order": "none"}, "notes_on_the_results": {"notes": ["By Löwdin's projections, Cl's p orbital along the axis of Vzz holds 1.85 electrons, and the two across it 1.92 each on average. These counts move charge from anions to cations, so they compare only between sites with like neighbours, and to about 0.03 electron. In our tests an imbalance of under 0.2 electron followed the gradient poorly.", "Where the asymmetry is near 1, Vzz's sign and axis say little.", "The remaining notes are on the crystal's structure and ground state.", "Its volume ends 7% smaller than in the measured structure from which it began. The calculation leaves out thermal and zero-point expansion."]}, "run_times": {"this_property": ["r²SCAN+rVV10 single point with electric field gradients (50 atoms, 90 k-points): 10 s on 16 vCPUs (AMD EPYC).", "r²SCAN+rVV10 single point (50 atoms, 90 k-points): 35 s on 16 vCPUs (AMD EPYC).", "Together these used 12 vCPU-minutes."]}}